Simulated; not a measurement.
{"formula": "CuMo2O7", "space_group": "P2/c", "property": "Bader charges", "method": {"name": "r²SCAN+U (U = 3 eV on Cu and 2.7 eV on Mo), with Bader's analysis of the density", "program": "our DFT code", "known_error": "In our tests on over 100 crystals, our DFT code's and VASP's mean charges of an element differed by 0.01 e in the median, and by about 0.3 e at most, in perchlorates, where our DFT code's match a calculation with all the electrons."}, "notes": ["Sites are numbered by element in the order of the structure's list, and are given only where an element's atoms differ by 0.05 e or more.", "A Bader charge is not an oxidation state: in a salt it's usually smaller, and in an alloy it also counts how the atoms share the space.", "Our own script averages the atoms' charges, and gives any maximum of the density on a bond between two like atoms of a non-metal or metalloid to those atoms.", "The remaining notes are on the crystal's structure and ground state.", "In our tests on ten oxides and oxychlorides of divalent Cu, the gap in r²SCAN with a U missed measured ones by 0.4 eV on average, and was from 1.0 too narrow to 0.4 too wide.", "r²SCAN+U can choose the wrong magnetic order, or give one to a crystal that really has none."], "structure": {"cell": {"a": 10.937, "b": 7.868, "c": 10.646, "beta": 91.17}, "sites": [["Cu", "2e", 0, 0.0467, 0.25], ["Cu", "4g", 0.3642, 0.4389, 0.9292], ["Mo", "4g", 0.0097, 0.2986, 0.5309], ["Mo", "4g", 0.3306, 0.2501, 0.6413], ["Mo", "4g", 0.3421, 0.204, 0.2082], ["O", "2f", 0.5, 0.1205, 0.25], ["O", "4g", 0.0041, 0.2226, 0.1217], ["O", "4g", 0.0344, 0.1298, 0.8739], ["O", "4g", 0.0953, 0.463, 0.9404], ["O", "4g", 0.171, 0.3067, 0.606], ["O", "4g", 0.2192, 0.0876, 0.2585], ["O", "4g", 0.3147, 0.2836, 0.056], ["O", "4g", 0.3461, 0.3868, 0.3045], ["O", "4g", 0.3631, 0.2614, 0.8028], ["O", "4g", 0.3652, 0.0505, 0.5868], ["O", "4g", 0.4194, 0.3988, 0.558]], "relaxed_in": "r²SCAN+U (U = 3 eV on Cu and 2.7 eV on Mo)", "starting_structure": "a calculated one from the Alexandria database"}, "values": {"mean_charges_e": {"Cu": 1.37, "Mo": 2.81, "O": -1.0}, "charges_of_unlike_sites_e": {"O1": -1.1, "O2": -0.95, "O3": -0.96, "O4": -0.99, "O5": -1.1, "O6": -0.93, "O7": -0.99, "O8": -1.04, "O9": -0.99, "O10": -0.93, "O11": -1.04}, "mean_basin_volumes_Å3": {"Cu": 9.9, "Mo": 10.6, "O": 16.8}}, "ground_state": {"method": "r²SCAN+U", "program": "our DFT code", "energy_above_hull_meV_per_atom": 58, "magnetic_order": "antiferromagnetic"}, "notes_on_the_results": {"notes": ["The basins leave out 3% of the cell, where the density is under 0.001 electrons per bohr³."]}, "run_times": {"this_property": ["Our DFT code, r²SCAN+U single point with Bader charges (60 atoms, 48 k-points, spin-polarised): 6.7 min on 16 vCPUs (AMD EPYC)."]}}